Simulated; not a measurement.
{"formula": "Sc2Zr3C4", "space_group": "C2/m", "property": "electron–phonon coupling and superconductivity", "method": {"name": "An attempt at harmonic phonons and their coupling to the electrons by linear response in r²SCAN, without spin–orbit coupling, and then at the isotropic Eliashberg equations, with an assumed μ* of 0.13, the conventional value (arXiv:cond-mat/9604124), which we take at the phonons' root mean square energy", "program": "dft", "known_error": "In our tests on 39 superconductors it gave 0.3 to 5.5 times the measured transition temperature, and typically 1.3 times, on 20 its λ was typically 1.5 times the value inferred from experiment, and a few metals that hardly superconduct, or don't, got transitions of up to 12 K."}, "notes": ["The DFT code relaxed the crystal again in r²SCAN, where its volume is the same. Linear response gave its harmonic phonons and their coupling to the electrons, on a mesh that stands for a supercell 11 Å wide. The electrons' smearing of 0.4 eV, with which the phonons were calculated, can hide a weak charge-density wave. For the sums over the Fermi surface, the phonons and their coupling were interpolated onto a much denser mesh."], "caution": "Some of these results are doubtful; see the notes after them.", "structure": {"cell": {"a": 11.087, "b": 3.333, "c": 8.25, "beta": 120.56}, "sites": [["Sc", "4i", 0.3881, 0, 0.6112], ["Zr", "2a", 0, 0, 0], ["Zr", "4i", 0.2039, 0, 0.8094], ["C", "4i", 0.2059, 0, 0.301], ["C", "4i", 0.3988, 0, 0.0995]], "relaxed_in": "r²SCAN", "starting_structure": "a calculated one from the Alexandria database"}, "values": {"electron_phonon_coupling_lambda": null, "superconducting_temperature_K": null}, "ground_state": {"method": "r²SCAN", "program": "dft", "energy_above_hull_meV_per_atom": 16, "magnetic_order": "ferromagnetic", "kind_of_order_is_decided_in_this_method": false}, "notes_on_the_results": {"notes": ["No value is given. The ground state has moments, which a run in PBEsol didn't keep, and this calculation is of the crystal without them.", "The run's numbers follow all the same. They may be far off.", "Coupling: λ = 0.31, with 0.46 states per eV per atom at r²SCAN's Fermi level. The density of states is averaged over much less than 0.1 eV, and a mean over that range differs from it. The phonons that couple have a logarithmic mean of 34.6 meV and a root mean square of 43.1 meV, so λ⟨ω²⟩ = 580 meV². That product goes inversely as the mass of the atoms that move, so it weighs light atoms most, and compares the strength of scattering only between crystals of like masses. The highest phonon is 78.4 meV.", "Phonons under 32.0 meV give half of λ. By wavevector, the 31% of the zone that couples most strongly gives half. The three lowest of the 27 branches give 19%. By the atoms that move, Sc gives 0.07, Zr gives 0.12 and C gives 0.12.", "Transition: the isotropic Eliashberg equations give none down to 0.1 K with an assumed repulsion of μ* = 0.13, and 0.25 K with 0.10.", "The coupling makes the electrons 1 + λ = 1.31 times as heavy, and with that their heat capacity over the temperature is γ = 12.68 mJ/(mol K²) per formula unit. The bands alone give a plasma energy of E = 2.2 eV and a Fermi speed of v = 0.25 × 10⁶ m/s, in the mean over directions. With no isotropic transition, no gap, penetration depth or coherence length is given.", "With an eighth of the points on the mesh for the Fermi surface, λ comes out within 1%. The density of states on the mesh for the Fermi surface is 4% below the converged one, so λ is probably about as much too low. The figure that is given for the states at the Fermi level is the converged one, and not the mesh's. The phonons' own mesh wasn't refined. At q = (0, 0, 0.5), q = (0.5, 0.5, 0), q = (0.5, 0.5, −0.5) and q = (1, 0, 0) in the reciprocal axes of the cell that is given, where a distortion would double the primitive cell, the phonons are merely interpolated, so an instability there could be missed.", "The remaining notes are on the crystal's structure and ground state.", "The magnetic order is undecided, since no order with opposed spins was tried. DFT often gives a metal weak moments that the real one lacks, so this one's may not be real."]}, "run_times": {"this_property": ["r²SCAN single point, 2 runs (9 atoms): 4 s (81 k-points) and 31 s (735 k-points) on 4 vCPUs.", "r²SCAN relaxation (9 atoms, 300 k-points, 5 steps): 15 s on 4 vCPUs (AMD EPYC).", "r²SCAN DFPT electron–phonon coupling with its ground state, Boltzmann resistivity and Eliashberg equations (9 atoms, 270 k-points, 10-point q-mesh, 5,120-point fine k- and q-mesh): 2.1 h on 60 vCPUs (Intel Xeon).", "Together these used 125 vCPU-hours."]}}